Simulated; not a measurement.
{"material": "amorphous In₅₀Sn₅₀ oxide", "family": "amorphous oxide semiconductors", "design": {"base": "In", "second": "Sn", "second_percent": 50, "third": null, "third_percent": 0, "fourth": null, "fourth_percent": 0}, "nominal_atomic_percent": {"In": 18.18, "O": 63.64, "Sn": 18.18}, "method": "One cell of this glass, which learned potentials quenched from the melt and DFT then relaxed. One cell's values scatter about the glass's. Springs kept the hot anions from pairing. So fast a quench leaves more disorder than a real glass has, and the composition may really crystallise or unmix. VASP then calculated the cells in r²SCAN+rVV10 at one k-point, without spin. A learned potential proposes how the ions follow a strain or a field, and directions in which it slides are pinned. That can leave one cell's modulus a fifth too high. The moduli are Voigt's averages, an upper bound. Neighbours are counted within 1.32 times the cation's usual distance to its three nearest anions, and their means are over the cations. The mean bond length averages each kind of bond's median. The formation energy is from the elements' crystals and molecules, with no correction. The electrons' responses are plain r²SCAN's. The spectrum is of independent electrons on a finer mesh, with the empty bands raised by HSE06's shift. Tauc's line is fitted where α is 30,000 to 200,000 per cm, and no gap is given where it ends well below the cells' lowest transitions. The index is at 633 nm, from ε∞ in a finite field, with that spectrum's dispersion.", "check_against_measurements": {"summary": "Against measurements on dense films and bulk glasses of oxides and oxynitrides, this method's mean error, and its root-mean-square error in a change, were: density 1% low and 5% (45 cases); Young's modulus 18% low and 21% (29 cases); index 1% high and 3% (34 cases); dielectric constant κ 3% low and 37% (76 cases); Tauc gap 13% low and 23% (31 cases, and 1 with no value). Over amorphous materials of all sorts, they were 1% high and 2% for 50 bond lengths, and 1% high and 13% for 53 coordination numbers. No formation energy or thermal conductivity was compared.", "properties": {"density": {"bar": "met", "least_change_taken_as_resolved": "12%"}, "Young's modulus": {"bar": "missed, with an error in a change of 21% (23% among films), against a bar of 11% and 64% for predicting no change", "least_change_taken_as_resolved": "26%"}, "refractive index": {"bar": "missed, with an error in a change of 4.1% among films, against a bar of 3.5% and 19% for predicting no change", "least_change_taken_as_resolved": "7%"}, "dielectric constant κ": {"bar": "missed, with an error in a change of 37% (45% among films), against a bar of 15% and 90% for predicting no change", "least_change_taken_as_resolved": "57%"}, "mean bond length": {"bar": "missed, with an error in a change of 2.7% among films, against a bar of 2% and 22% for predicting no change", "least_change_taken_as_resolved": "4%"}, "mean coordination number": {"bar": "missed, with an error in a change of 13% (15% among films), against a bar of 10% and 69% for predicting no change", "least_change_taken_as_resolved": "17%"}}}, "atoms_in_the_cell": {"In": 18, "O": 63, "Sn": 18}, "density_g_per_cm3": 6.978, "youngs_modulus_gpa": 130.121, "mean_coordination": 5.917, "mean_bond_length_angstrom": 2.122, "formation_energy_ev_per_atom": -1.797, "static_dielectric_constant": 17.855, "bulk_modulus_gpa": 141.619, "shear_modulus_gpa": 48.305, "hse06_gap_between_levels_at_gamma_ev": 2.104, "failures": [], "structure_from_the_learned_potential": {"cubic_cell_side_angstrom": 10.762, "positions_angstrom": {"In": [[0.113, 3.948, 9.148], [7.539, 9.086, 6.058], [10.095, 0.357, 4.422], [10.645, 8.212, 1.282], [4.835, 1.534, 5.299], [1.948, 5.354, 5.931], [5.674, 6.015, 5.773], [3.425, 8.513, 6.205], [5.244, 8.968, 3.115], [10.665, 2.812, 6.352], [2.154, 0.673, 8.195], [4.533, 0.879, 0.364], [7.485, 9.597, 0.01], [5.614, 8.217, 8.514], [5.988, 0.554, 8.023], [5.491, 6.229, 0.466], [8.644, 6.499, 10.248], [2.276, 10.286, 3.12]], "O": [[3.626, 2.355, 1.905], [9.171, 5.017, 3.088], [9.443, 7.973, 2.983], [6.258, 3.957, 0.947], [5.495, 4.27, 7.027], [3.756, 6.038, 4.869], [6.453, 2.509, 9.211], [9.238, 0.136, 2.378], [6.552, 7.75, 4.404], [10.334, 6.184, 0.791], [4.333, 7.021, 7.389], [6.929, 9.419, 1.992], [3.079, 10.674, 9.883], [9.008, 1.033, 10.325], [4.054, 1.659, 7.493], [0.949, 10.103, 1.069], [4.028, 7.727, 10.07], [9.097, 2.667, 1.78], [3.37, 8.635, 4.134], [8.02, 4.406, 5.959], [3.783, 10.039, 1.632], [0.914, 2.288, 8.219], [4.722, 7.267, 2.135], [6.759, 2.401, 3.486], [1.731, 7.082, 7.149], [9.052, 6.591, 5.103], [9.235, 8.625, 10.638], [9.972, 8.651, 6.375], [5.374, 9.57, 6.84], [3.819, 5.005, 1.829], [0.655, 9.534, 4.122], [6.608, 1.781, 6.443], [0.234, 10.283, 8.951], [4.187, 3.31, 4.295], [9.073, 2.569, 7.951], [1.259, 6.511, 4.223], [2.071, 9.657, 7.168], [3.607, 2.578, 10.076], [0.919, 1.297, 2.887], [7.912, 10.256, 7.93], [0.691, 2.731, 0.326], [10.51, 0.703, 6.447], [2.731, 4.639, 7.737], [6.782, 7.565, 10.004], [1.688, 5.032, 10.142], [9.834, 7.048, 8.514], [2.906, 0.932, 4.595], [4.423, 5.181, 9.704], [10.617, 4.808, 7.139], [1.502, 7.888, 9.674], [7.864, 5.134, 8.506], [9.166, 4.16, 10.463], [7.114, 7.234, 6.971], [1.97, 7.795, 1.72], [5.754, 10.236, 9.78], [1.418, 4.142, 2.369], [6.523, 5.046, 3.825], [6.575, 1.174, 1.049], [7.426, 6.389, 1.341], [1.519, 3.48, 5.223], [5.513, 0.117, 3.888], [8.122, 10.462, 4.683], [9.617, 2.436, 4.573]], "Sn": [[2.675, 9.024, 0.165], [10.499, 1.063, 1.128], [8.899, 6.058, 7.041], [7.696, 2.685, 0.18], [10.579, 7.825, 4.635], [3.031, 6.709, 3.079], [2.297, 2.631, 3.631], [7.286, 0.421, 2.937], [5.275, 3.719, 2.667], [8.173, 3.648, 4.112], [7.875, 6.698, 3.221], [2.847, 6.365, 8.929], [7.28, 3.42, 7.549], [4.254, 3.548, 8.436], [9.532, 0.631, 8.25], [0.459, 8.505, 8.005], [2.606, 3.749, 0.651], [10.281, 4.345, 1.529]]}}, "structure_relaxed_by_dft": {"cubic_cell_side_angstrom": 10.744, "positions_angstrom": {"In": [[0.113, 3.965, 9.135], [7.524, 9.06, 6.04], [10.086, 0.357, 4.42], [10.625, 8.203, 1.296], [4.829, 1.521, 5.293], [1.933, 5.345, 5.915], [5.648, 6.012, 5.758], [3.414, 8.524, 6.186], [5.226, 8.951, 3.1], [10.644, 2.808, 6.347], [2.146, 0.694, 8.182], [4.53, 0.873, 0.363], [7.476, 9.583, 0.01], [5.61, 8.201, 8.5], [5.966, 0.553, 8.008], [5.488, 6.22, 0.462], [8.631, 6.492, 10.233], [2.277, 10.262, 3.111]], "O": [[3.619, 2.334, 1.904], [9.16, 5.016, 3.097], [9.418, 7.969, 2.99], [6.241, 3.946, 0.941], [5.49, 4.263, 7.005], [3.737, 6.004, 4.849], [6.434, 2.502, 9.193], [9.227, 0.127, 2.367], [6.53, 7.739, 4.405], [10.336, 6.18, 0.794], [4.314, 7.02, 7.37], [6.927, 9.384, 1.992], [3.067, 10.668, 9.867], [8.99, 1.032, 10.311], [4.05, 1.663, 7.473], [0.954, 10.091, 1.063], [4.027, 7.718, 10.056], [9.08, 2.668, 1.79], [3.352, 8.608, 4.119], [8.023, 4.387, 5.946], [3.789, 10.013, 1.625], [0.934, 2.321, 8.201], [4.728, 7.23, 2.143], [6.747, 2.391, 3.474], [1.715, 7.088, 7.102], [9.022, 6.59, 5.103], [9.224, 8.606, 10.623], [9.938, 8.652, 6.364], [5.359, 9.562, 6.814], [3.802, 4.985, 1.822], [0.653, 9.511, 4.107], [6.611, 1.775, 6.426], [0.227, 10.274, 8.95], [4.179, 3.3, 4.295], [9.057, 2.561, 7.949], [1.238, 6.482, 4.189], [2.068, 9.658, 7.168], [3.604, 2.578, 10.056], [0.915, 1.296, 2.887], [7.885, 10.226, 7.922], [0.7, 2.716, 0.318], [10.491, 0.695, 6.45], [2.731, 4.64, 7.717], [6.773, 7.555, 9.996], [1.703, 5.03, 10.128], [9.816, 7.042, 8.498], [2.902, 0.917, 4.594], [4.442, 5.184, 9.668], [10.605, 4.814, 7.124], [1.505, 7.872, 9.642], [7.854, 5.115, 8.498], [9.15, 4.16, 10.455], [7.089, 7.219, 6.976], [1.971, 7.782, 1.712], [5.738, 10.214, 9.763], [1.412, 4.129, 2.373], [6.505, 5.035, 3.821], [6.568, 1.165, 1.047], [7.423, 6.358, 1.339], [1.508, 3.47, 5.211], [5.504, 0.11, 3.884], [8.114, 10.444, 4.678], [9.602, 2.428, 4.569]], "Sn": [[2.669, 9.012, 0.154], [10.488, 1.062, 1.127], [8.877, 6.05, 7.034], [7.682, 2.684, 0.18], [10.56, 7.806, 4.636], [3.02, 6.679, 3.062], [2.296, 2.617, 3.631], [7.278, 0.41, 2.931], [5.266, 3.712, 2.667], [8.161, 3.637, 4.099], [7.851, 6.694, 3.216], [2.851, 6.36, 8.904], [7.269, 3.41, 7.53], [4.253, 3.548, 8.42], [9.499, 0.62, 8.239], [0.454, 8.502, 7.989], [2.592, 3.725, 0.652], [10.263, 4.35, 1.539]]}}, "run_times": ["melt and quench on the learned potential PET-MAD-S 1.6 (99 atoms): 2,568 s on 16 vCPUs (Intel Xeon).", "r²SCAN+rVV10 relaxation in VASP, 6 runs (99 atoms): 443 to 824 s each on 16 vCPUs (AMD EPYC, Intel Xeon).", "r²SCAN response to a field in VASP, 4 runs (99 atoms): 1,571 to 3,548 s each on 16 vCPUs (AMD EPYC, Intel Xeon).", "r²SCAN+rVV10 force constants in VASP, 4 runs (99 atoms): 735 to 1,590 s each on 16 vCPUs (AMD EPYC, Intel Xeon).", "r²SCAN+rVV10 elastic constants in VASP, 6 runs (99 atoms): 1,130 to 2,196 s each on 16 vCPUs (AMD EPYC, Intel Xeon).", "HSE06 levels in VASP, 4 runs (99 atoms): 212 to 266 s each on 16 vCPUs (AMD EPYC, Intel Xeon).", "r²SCAN optical spectrum in VASP, 4 runs (99 atoms): 1,268 to 2,142 s each on 16 vCPUs (AMD EPYC, Intel Xeon).", "melt and quench on the learned potential PET-MAD-S 1.6 (with VASP's single points, to correct its pressure), 5 runs (99 atoms): 3,152 to 8,087 s each on 16 vCPUs (AMD EPYC)."]}